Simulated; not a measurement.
{"formula": "Y2Ir3Si5", "space_group": "Ibam", "property": "optical response and colour of a metal", "method": {"name": "r²SCAN", "program": "dft", "known_error": "In our tests on 21 metals, its reflectance near 633 nm missed the measured one by 4 percentage points in the median, but by 19 to 28 in copper, TiN and AuAl₂, and in an earlier test by 38 in VN."}, "notes": ["The spectrum is that of independent particles, without local fields or spin–orbit coupling. The free electrons' damping isn't calculated, but taken as 0.1 eV. The transitions between bands are smeared by 0.1 eV, and their lifetimes, which would smooth peaks and dips, are left out.", "A reflectance is a flat surface's at normal incidence, and the colour is that of its mirror reflection in daylight. They and ε are means over polarisations. The film is free-standing and has that mean ε, and the sunlight is AM1.5G. The sphere is far smaller than the wavelength, and a value for a range is a mean over photon energy. The dip is the lowest clear local minimum from 390 to 750 nm, and its place is only rough.", "The lowest plasmon is taken as the first energy at which ε₁ rises through zero with an ε₂ under 2, or under 5 if that zero is sharp. The strongest peak of energy loss can lie far higher. Over 8 eV ε₁ often grazes zero, so the plasmon can be many eV wide, and another zero could have counted. Its energy hasn't been tested against measurement."], "values": {"unscreened_plasma_energy_of_free_electrons_eV": 2.57, "least_unscreened_plasma_energy_over_polarisations_eV": 2.31, "polarisation_of_plasmon_and_onset": "along c", "lowest_plasmon_eV": 20.15, "interband_onset_eV": null, "reflectance_percent": {"450 nm": 39, "550 nm": 38, "633 nm": 42, "650 nm": 44}, "permittivity_at_633_nm": {"ε1": 3.2, "ε2": 13}, "dip_in_reflectance": {"wavelength_nm": 520, "reflectance_percent": 37}, "interband_ε2": {"0.5 eV": 72, "0.75 eV": 38, "1 eV": 25, "1.25 eV": 18, "1.5 eV": 19, "2 eV": 12, "3 eV": 12, "5 eV": 11}, "colour_CIELAB": {"L*": 69, "a*": 4, "b*": 0, "C*": 4}, "sunlight_absorbed_by_an_opaque_piece_percent": 51, "daylight_through_a_10_nm_film_percent": 37, "width_of_hyperbolic_range_eV": 0.0, "absorption_of_a_small_sphere_in_water_um2_per_um3": {"400 to 700 nm": 14, "700 to 1350 nm": 7.1}, "mean_interband_ε2_from_800_to_2500_nm": 30}, "structure": {"cell": {"a": 9.944, "b": 11.412, "c": 5.817}, "sites": [["Y", "8j", 0.2293, 0.3694, 0], ["Ir", "4a", 0, 0, 0.25], ["Ir", "8j", 0.1146, 0.6394, 0], ["Si", "4b", 0.5, 0, 0.25], ["Si", "8g", 0, 0.2268, 0.25], ["Si", "8j", 0.1547, 0.106, 0]], "relaxed_in": "r²SCAN", "starting_structure": "a calculated one from the Materials Project"}, "ground_state": {"method": "r²SCAN", "program": "dft", "energy_above_hull_meV_per_atom": 0, "magnetic_order": "none"}, "notes_on_the_results": {"notes": ["The free electrons' plasma energy is 2.57 eV (2.3 along a, 2.3 along b and 3.0 along c). The plasmon is given for light polarised along c, where the crystal conducts best. That polarisation's ε₁ first rises through zero at 1.20 eV, but with an ε₂ of 18 that is too damped to count as a plasmon. The lowest zero that is sharp, or has little loss, is the plasmon at 20.15 eV.", "Up to 8 eV, the mean ε₂ of the transitions between bands has a local peak of 13 at 3.5 eV. For light polarised along c, the ε₂ of the transitions between bands is already over 1 at 0.3 eV, the lowest energy that is looked at, so no onset is given. A clear window, in which it stays under 1 just above the plasmon, is looked for only where the plasmon lies under 5 eV.", "At 633 nm, depending on the polarisation, it reflects 45% along a, 40% along b and 41% along c, a contrast of 5 points.", "The absorption of a small sphere of it in water has no strong, clear peak between 0.5 and 5 eV, but rises to 42 μm² per μm³ by 5 eV. The sphere's plasmon needs ε₁ near −3.5 and a small ε₂.", "From 5.61 eV to 6.39 eV, ε₁ is negative for one polarisation and positive for another, and that is the widest of several such stretches. But to count as hyperbolic it has to be larger in size than ε₂ in both, and no such range is 0.05 eV wide. Within that stretch it comes nearest at 5.84 eV, where ε is −0.24 + 9.3i along a, −0.61 + 9.9i along b and 0.75 + 8.8i along c."]}, "run_times": {"this_property": ["r²SCAN single point with independent-particle optics (20 atoms, 256 k-points, 148 empty bands): 27 min on 16 vCPUs (AMD EPYC)."]}}